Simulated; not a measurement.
{"formula": "Ce6AmO12", "space_group": "R-3", "property": "relaxed structure and formation energy", "method": {"name": "r²SCAN+U (U = 1 eV on Ce)", "program": "dft", "known_error": "On oxides and halides of Ce and uranium in our tests, it missed measured formation enthalpies by 0.04 eV per atom on average."}, "notes": ["DFT took every step of the relaxation. No distortion of lower symmetry was looked for, except any that an order of spins or orbitals brings, so the crystal may be unstable against one.", "The values with spin–orbit coupling rest on a further run, with no atom moved and the spins started along c. All the others leave it out.", "The hull is built from a list of measured and predicted phases of these elements, in the same method. Most of those were relaxed by a learned potential and then loosely by DFT, which in a few left the potential's cell as it was.", "The energies of the metals with a U, and of O₂, F₂ and Cl₂, each have a shift that is fitted to measured formation enthalpies.", "The density takes Am's mass number as 243.", "The states at the Fermi level are averaged over about 0.1 eV.", "A label such as O1 counts that element's sites, in the structure's order.", "The formation energy is relative to Ce's fitted energy, distorted double hcp Am (antiferromagnetic in r²SCAN, unlike the real metal) and O₂'s fitted energy.", "Our list of phases has no other structure of this formula, so none was compared.", "Nearly all the compounds of Am from which the hull is built are copies of like elements' compounds, so a missing competing phase is likelier than usual.", "A partly filled 5f shell has several states in r²SCAN, and a calculation can end in one that is up to 0.1 eV per atom above the lowest, with another gap and another ranking of the magnetic orders. In our tests against measurement, r²SCAN bound trivalent americium too weakly, by about 0.8 eV for each Am atom, and tetravalent by 0.4. So it can make americium divalent where it really isn't.", "The moments on americium are the spins alone, without the orbital moment. In trivalent americium, the usual kind, the orbital moment cancels the spin, so americium may really have no moment.", "Americium has no stable isotope, so this crystal is radioactive.", "The electrons with a U may settle in several states, and this is the lowest that a search found in this cell. The moment on Ce is the spin alone, without the orbital moment, which opposes the spin and is usually larger.", "The formation energy isn't corrected for spin–orbit coupling.", "r²SCAN+U can choose the wrong magnetic order, or give one to a crystal that really has none."], "caution": "Some of these results are doubtful; see the notes after them.", "values": {"formation_energy_eV_per_atom": -3.744, "energy_above_hull_meV_per_atom": 3, "band_gap_eV": 0.0, "states_at_fermi_level_per_eV_per_atom": 1.16, "unenhanced_sommerfeld_coefficient_mJ_per_K2_per_mol_of_atoms": 2.73, "density_g_per_cm3": 7.18, "volume_Å3_per_atom": 15.52, "magnetic_order": "ferromagnetic", "kind_of_order_is_decided_in_this_method": false, "net_moment_μB_per_formula_unit": 9.0, "band_gap_with_spin_orbit_eV": 0.0, "states_at_fermi_level_with_spin_orbit_per_eV_per_atom": 1.17, "dimensions_of_bonding": 3, "is_polar": false, "nearest_neighbours_Å": {"Am–O": 2.29, "Ce–O": 2.3}, "neighbours": {"Ce": "7 O at 2.30 to 2.60 Å", "Am": "6 O at 2.29 Å [AmO₆ octahedron, angles 78 to 102°]", "O1": "4 Ce at 2.30 to 2.47 Å", "O2": "1 Am at 2.29 Å and 3 Ce (1 at 2.32, 1 at 2.33 and 1 at 2.60 Å)"}, "shortest_distances_of_other_pairs_Å": {"Ce–Ce": 3.74, "Ce–Am": 3.77}, "lowest_mixture_of_other_formulas": [{"formula": "Ce7O12", "space_group": "R-3", "share_of_atoms": 0.562, "formation_energy_eV_per_atom": -3.819, "structure_is_from": "the Materials Project"}, {"formula": "Ce11O20", "space_group": "P-1", "share_of_atoms": 0.306, "formation_energy_eV_per_atom": -3.804, "structure_is_from": "the Materials Project"}, {"formula": "Am2O3", "space_group": "Ia-3", "share_of_atoms": 0.132, "formation_energy_eV_per_atom": -3.304}], "energy_above_that_mixture_meV_per_atom": 3}, "structure": {"cell": {"a": 10.344, "c": 9.55}, "sites": [["Ce", "18f", 0.0477, 0.256, 0.6537], ["Am", "3a", 0, 0, 0], ["O", "18f", 0.0355, 0.22, 0.3974], ["O", "18f", 0.0378, 0.2155, 0.8949]], "relaxed_in": "r²SCAN+U (U = 1 eV on Ce)", "before_relaxation": {"source": "a guess, made by putting other elements into another crystal's structure, with its cell estimated from like compounds, by learned potentials and a fit to DFT's volumes", "space_group": "R-3", "cell": {"a": 10.284, "c": 9.516}, "sites": [["Ce", "18f", 0.0469, 0.2553, 0.6547], ["Am", "3a", 0, 0, 0], ["O", "18f", 0.035, 0.219, 0.3967], ["O", "18f", 0.0357, 0.2173, 0.8923]]}}, "notes_on_the_results": {"notes": ["Two compounds that might be among its lowest competing phases, Ce₁₅AmO₂₄ (structure by analogy, space group C2, with 40 atoms in its primitive cell) and Ce₅Am₁₁O₂₄ (structure by analogy, space group P1, with 40 atoms in its primitive cell), went uncalculated, so the energy above the hull may be too low.", "Through its 7 O, Ce shares edges with 8 Ce and 1 Am, and corners with 2 Ce and 1 Am. Through its 6 O, Am shares edges with 6 Ce, and corners with 6 Ce.", "The relaxed crystal is itself among the listed phases, one built by analogy with a form of Ce₆SmO₁₂.", "The magnetic order is undecided, since the lowest states are too close to rank with confidence.", "Occupations of the f shells' natural orbitals, out of 1 for each spin, with U = 1 eV on Ce: Ce, majority 0.57, 0.08, 0.05, 0.03 × 2, 0.02 × 2 and minority 0.06, 0.03 × 2, 0.02 × 3, 0.01.", "r²SCAN puts the filled 5f levels of americium too high and the empty ones too low, which can close a gap, and then makes its magnetic order unreliable. Such salts are usually insulators, so the real crystal may well have a gap."]}, "run_times": {"relaxation_and_ground_state": ["r²SCAN+U single point, 5 runs (19 atoms, spin-polarised): from 50 s (3×3×3 k-mesh, light settings) to 3.3 min (54 k-points) on 4 vCPUs (Intel Xeon), summing to 8.5 min.", "r²SCAN+U single point, 13 runs (spin-polarised): from 33 s (19 atoms, 81 k-points, light settings) to 5.6 min (76 atoms, 25 k-points, light settings) on 16 vCPUs, summing to 28 min.", "r²SCAN+U single point (76 atoms, 81 k-points, spin-polarised): 9.8 min on 32 vCPUs (Intel Xeon).", "r²SCAN+U search for the lowest filling of the orbitals, 2 runs (19 atoms, 3×3×3 k-mesh, spin-polarised, light settings): 82 s to 2.1 min each on 4 vCPUs (Intel Xeon).", "r²SCAN+U relaxation (19 atoms, 162 k-points, spin-polarised, 8 steps): 9.2 min on 16 vCPUs (Intel Xeon).", "r²SCAN+U single point with band energies, 3 runs (19 atoms, 324 k-points, spin-polarised): from 1.8 min (bands at 22 k-points) to 2.9 min (bands at 19 k-points) on 16 vCPUs (Intel Xeon), summing to 7.2 min.", "r²SCAN+U single point with density of states (19 atoms, 81 k-points, 648-point k-mesh for the density of states, spin-polarised): 99 s on 16 vCPUs (Intel Xeon).", "r²SCAN+U+SOC single point with density of states (19 atoms, 81 k-points, 648-point k-mesh for the density of states): 18 min on 16 vCPUs (Intel Xeon).", "Together these used 23 vCPU-hours."]}}